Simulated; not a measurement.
{"formula": "GaAs", "space_group": "F-43m", "property": "relaxed structure and ground state", "method": {"name": "MS2", "program": "VASP 6.6.1", "in_general": "The crystal is relaxed with density functional theory in VASP, a plane-wave PAW code, using MS2, a meta-GGA functional, with spin. DFT starts from a learned potential's guess (PET-MAD or PET-OMat) where that lies near the starting structure, and from the starting structure too where the guess goes far. A few collinear magnetic orders are tried wherever a moment survives, and the relaxation keeps the starting symmetry unless such an order lowers it. All this is at 0 K, for perfectly ordered crystals, without zero-point energy, spin–orbit coupling, a Hubbard U or long-range dispersion forces. VASP gives the energies, forces and stresses, and our own optimiser moves the atoms and the cell, with the stress corrected for the finite cutoff. In our tests, runs on one structure settled in states up to 0.17 eV per atom apart, and volumes were up to 8% too small."}, "structure": {"cell": {"a": 5.657}, "sites": [["Ga", "4a", 0, 0, 0], ["As", "4c", 0.25, 0.25, 0.25]], "relaxed_in": "MS2", "starting_structure": "a measured one from the Crystallography Open Database", "before_relaxation": {"space_group": "F-43m", "cell": {"a": 5.654}, "sites": [["Ga", "4a", 0, 0, 0], ["As", "4c", 0.25, 0.25, 0.25]]}}, "values": {"volume_Å3_per_atom": 22.63, "density_g_per_cm3": 5.31, "formation_energy_eV_per_atom": -0.361, "band_gap_eV": 0.93, "least_direct_gap_eV": 0.93, "magnetic_order": "none"}, "measured": ["Measured at an unlisted temperature: a = 5.654 Å (Wyckoff, Crystal Structures, volume 1, 1963; COD 9008845). The relaxed volume is 0.2% larger."], "notes_on_the_results": {"notes": ["Relaxed GaAs: space group F-43m, 2 atoms in the primitive cell, 22.63 Å³ per atom, 5.31 g/cm³", "Neighbours: Ga has 4 As at 2.45 Å [GaAs₄ tetrahedron]. As has 4 Ga at 2.45 Å.", "Formation energy: −0.361 eV per atom, from α-Ga (space group Cmce) and grey As (space group R-3m).", "Magnetism: no moments survive from a start with parallel spins.", "Band gap (MS2): 0.93 eV, direct, at Γ."]}, "run_times": {"this_calculation": ["VASP, MS2 single point, 2 runs (2 atoms): 60 s (432 k-points) and 64 s (5×5×5 k-mesh, spin-polarised, light settings) on 4 vCPUs (Intel Xeon).", "The learned potential PET-OMat, finite-difference Hessian to precondition DFT's relaxation (2 atoms): 9 s on 4 vCPUs (AMD EPYC).", "VASP, MS2 relaxation (2 atoms, 6×6×6 k-mesh, 3 steps): 2.1 min on 4 vCPUs (Intel Xeon).", "VASP, MS2 single point with band energies (2 atoms, 432 k-points, bands at 98 k-points): 2.7 min on 4 vCPUs (Intel Xeon).", "Together these used 28 vCPU-minutes."]}}